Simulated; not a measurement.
{"formula": "CrNi6Rh", "space_group": "P-6m2", "property": "electric field gradients and quadrupole couplings", "method": {"name": "r²SCAN", "program": "our DFT code", "known_error": "In our tests on 74 crystals, none a known magnet or with a U, 83 quadrupole couplings lay typically 10% from the measured ones, but small ones can be far off, and in four salts with nearly degenerate d orbitals Fe's Mössbauer splittings were mostly 1.6 to 3 times too large."}, "notes": ["The gradients are for atoms at rest. Vzz is the tensor's principal value of largest size. A coupling is the size of eQVzz/h, for the isotope's tabulated quadrupole moment Q (Stone, IAEA, INDC(NDS)-0833, 2021). A site's number counts its element's sites in the structure's order.", "The gradients are those of the magnetic state, whose order, uneven filling of the orbitals or slight distortion can give a site a gradient or an asymmetry that the structure's symmetry forbids. Where it makes a site's atoms differ, the largest is given. An NQR line leaves out the hyperfine field of that order, which would split it.", "The remaining notes are on the crystal's structure and ground state.", "r²SCAN puts the magnetic metals Cr, Fe and Co too low in energy beside many of their compounds, so one that has been made can seem unstable, most of all where that element is among its competing phases.", "r²SCAN can give a metal moments that are too large, or that the real one lacks, and can choose the wrong order."], "caution": "Some of these results are doubtful; see the notes after them.", "values": {"sites": {"Cr": {"Vzz_1e21_V_per_m2": 0.55, "asymmetry": 0.0, "Vzz_axis": "along c", "isotope": "53Cr", "quadrupole_coupling_size_MHz": 2.0, "highest_NQR_line_MHz": 0.999}, "Ni1": {"Vzz_1e21_V_per_m2": 0.91, "asymmetry": 0.31, "isotope": "61Ni", "quadrupole_coupling_size_MHz": 3.55, "highest_NQR_line_MHz": 1.81}, "Ni2": {"Vzz_1e21_V_per_m2": -0.74, "asymmetry": 0.23, "isotope": "61Ni", "quadrupole_coupling_size_MHz": 2.88, "highest_NQR_line_MHz": 1.45}, "Rh": {"Vzz_1e21_V_per_m2": 1.2, "asymmetry": 0.0}}}, "structure": {"cell": {"a": 5.063, "c": 4.107}, "sites": [["Cr", "1a", 0, 0, 0], ["Ni", "3j", 0.502, 0.498, 0], ["Ni", "3k", 0.8278, 0.1722, 0.5], ["Rh", "1d", "1/3", "2/3", 0.5]], "relaxed_in": "r²SCAN", "starting_structure": "a calculated one from the Alexandria database"}, "ground_state": {"method": "r²SCAN", "program": "our DFT code", "energy_above_hull_meV_per_atom": 73, "magnetic_order": "ferromagnetic"}, "notes_on_the_results": {"notes": ["At Cr, a coarser mesh of k-points changes the gradient by 5%.", "By Löwdin's projections, Cr's d orbitals hold 5.23 electrons, and dxy + dx²−y² − (dxz + dyz)/2 − dz² is +0.05, with z along the axis of Vzz. These counts move charge from anions to cations, so they compare only between sites with like neighbours, and to about 0.03 electron. A positive imbalance makes Vzz more positive, but uneven p orbitals, which aren't counted, often outweigh it.", "The gradient at Ni1 and Ni2 is less sure than the known error says. In our repeats of gradients over 0.3 × 10²¹ V/m² that passed our other checks, our DFT code's and VASP's sizes differed by over a quarter at 17 of 48 sites of Ni and 12 of 44 of Ir, against 4% of all others.", "At Ni1, Ni2 and Rh, a coarser mesh of k-points may change the gradient by up to a quarter, or by 0.04 × 10²¹ V/m² where it is small.", "The remaining notes are on the crystal's structure and ground state.", "The ground state leaves out spin–orbit coupling, which is strong on Rh, and can change or remove the moments, and with them the order and any gap."]}, "run_times": {"this_property": ["Our DFT code, r²SCAN single point with electric field gradients, 2 runs (8 atoms, spin-polarised): 96 s (2,704 k-points) and 3.0 min (5,120 k-points) on 16 vCPUs (Intel Xeon).", "Our DFT code, r²SCAN single point (8 atoms, 1,200 k-points, spin-polarised): 5.4 min on 4 vCPUs (Intel Xeon).", "Together these used 96 vCPU-minutes."]}}